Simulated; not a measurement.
{"formula": "Zr4C2BiS", "space_group": "P-6m2", "property": "Bader charges", "method": {"name": "r²SCAN, with Bader's analysis of the density", "program": "our DFT code", "known_error": "In our tests on over 100 crystals, our DFT code's and VASP's mean charges of an element differed by 0.01 e in the median, and by about 0.3 e at most, in perchlorates, where our DFT code's match a calculation with all the electrons."}, "notes": ["Sites are numbered by element in the order of the structure's list, and are given only where an element's atoms differ by 0.05 e or more.", "A Bader charge is not an oxidation state: in a salt it's usually smaller, and in an alloy it also counts how the atoms share the space.", "Our own script averages the atoms' charges, and gives any maximum of the density on a bond between two like atoms of a non-metal or metalloid to those atoms.", "Electrons between the atoms, as in an electride, count as an atom's unless the density has a maximum there.", "The values leave out spin–orbit coupling."], "structure": {"cell": {"a": 3.442, "c": 13.352}, "sites": [["Zr", "2g", 0, 0, 0.364], ["Zr", "2h", "1/3", "2/3", 0.1815], ["C", "2i", "2/3", "1/3", 0.272], ["Bi", "1a", 0, 0, 0], ["S", "1d", "1/3", "2/3", 0.5]], "relaxed_in": "r²SCAN", "starting_structure": "a calculated one from the Open Quantum Materials Database"}, "values": {"mean_charges_e": {"Zr": 1.7, "C": -2.23, "Bi": -0.95, "S": -1.42}, "charges_of_unlike_sites_e": {"Zr1": 1.81, "Zr2": 1.6}, "mean_basin_volumes_Å3": {"Zr": 13.6, "C": 15.4, "Bi": 30.4, "S": 21.6}}, "ground_state": {"method": "r²SCAN", "program": "our DFT code", "energy_above_hull_meV_per_atom": 3, "magnetic_order": "none"}, "run_times": {"this_property": ["Our DFT code, r²SCAN single point with Bader charges (8 atoms, 784 k-points): 24 s on 4 vCPUs (AMD EPYC)."]}}